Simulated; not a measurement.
{"material": "amorphous SiO₂/largely crystalline HfO₂ with an oxide layer of 50% Ga and 50% Gd", "family": "dipole layers between amorphous silica and largely crystalline hafnia", "design": {"dopant": "Ga", "codopant": "Gd", "share": 50}, "added_cations_1e14_per_cm2": {"Ga": 3.63, "Gd": 3.63}, "method": "Learned potentials made this structure. NEP89 quenched the two films, and PET-MAD relaxed them, and then, with every mass set to 25 u, melted the middle of the stack at 5000 K, held it at 3200 K for 4.5 ps, cooled it to 1400 K in 9 ps and then to 100 K, and relaxed it. r²SCAN in VASP at 420 eV (PAW, Γ point, dipole correction) then relaxed it for up to 12 steps, towards 0.12 eV/Å. Atoms tagged 0 stayed where the potentials put them, and those tagged 2 moved as one body. A threshold shift is the vacuum step of a blank, which is the same stack with a layer of HfO₂, less this stack's. The learned potential is poor for open 4f shells, so it melted Y in place of Gd, and only the DFT relaxation tells the two apart. There Gd is trivalent, with its 4f electrons held in the core, so their levels are left out of the gap. Our DFT code has no PAW file of Eu, Gd or Yb with 4f in the core, so VASP calculated these cells. The undoped ones are our DFT code's.", "check_against_measurements": "This method missed its check: for six elements, differences between mean shifts were 0.32 V off, where 0.25 was allowed and predicting no change gives 0.44. That supports a large change's direction, and not its size. The other quantities are unchecked. No measured shift was compared for Ga. Measured with Gd alone, in other stacks: about −0.35 V from a cap of unknown dose, though +0.11 V without the gate's silicon overlayer (Caraveo-Frescas et al., Applied Physics Letters, 2012).", "limits": "There is no silicon channel, gate metal or fixed charge, and the layer was put at the interface by hand. The potentials have no explicit long-range electrostatics. PET-MAD's energies favour large dipoles more than r²SCAN's do, so it probably exaggerates differences between layers. The slab's free faces can set its gap. The melt's height is fixed by an assumed volume for each oxide, which the added thickness mostly repeats.", "note": "This is one small glass. Its step scatters from glass to glass by 0.6 to 1.2 V, depending on the layer, so only the mean of many is a prediction. A state's shares are of its weight inside VASP's PAW spheres, and another division would give other shares.", "zero_of_the_shifts": "The blank only adds HfO₂ to HfO₂, which should shift nothing, yet its vacuum step lies 0.26 ± 0.05 V from that of the stack with no layer, for an unknown cause. So the zero of these shifts is unsure by about that much, and those from the blank were mostly more negative than the measured ones. This layer's mean shift is negative from the blank and positive from the stack with no layer, so the calculation doesn't show which way it moves a threshold.", "threshold_shift_of_all_cells_V": {"mean": -0.247, "standard_error": 0.072, "cells": 127, "mean_from_the_stack_with_no_layer": 0.017}, "r2SCAN": {"vacuum_step_hafnia_less_silica_eV": -0.601, "slab_gap_eV": 4.357, "highest_filled_state_shares": {"Si": 0.0, "O": 0.94, "Hf": 0.06, "Gd": 0.0, "Ga": 0.0}, "lowest_empty_state_shares": {"Si": 0.03, "O": 0.31, "Hf": 0.28, "Gd": 0.24, "Ga": 0.14}, "threshold_shift_V": -1.312, "largest_force_left_eV_per_angstrom": 0.105, "dopants": {"Ga": {"effective_coordination_number": 4.1, "oxygen_bond_angstrom": 1.863, "share_of_its_oxygens_on_Si": 0.24, "share_of_its_oxygens_on_Hf": 0.76}, "Gd": {"effective_coordination_number": 5.86, "oxygen_bond_angstrom": 2.326, "share_of_its_oxygens_on_Si": 0.38, "share_of_its_oxygens_on_Hf": 0.71}}, "Si_O_Si_bridges": 43, "oxygens_on_one_Si": 10, "O_O_bonds": 0}, "structure_from_the_learned_potentials": {"cell_angstrom": [10.5, 10.5, 29.0], "elements": "Si Si O O O O Si Si O Si Si Si O O Si O O O O O Si Si Si O Si Si O O Si Si O Si O O O O O Si Si O O O O O O O O O O O Si O Si O O O Si O O O Si O O O O O O O O Si Si O O O O O O O O Hf Hf O Hf Hf O O Hf O O Hf Hf O O O Hf O O O O O O O Hf O O Hf Hf Hf Hf O O Hf Hf O O O Hf Hf O O O O O O Hf O O Hf Hf O O O O Hf O O Hf O O O Hf O Hf O O O O O Gd O Ga O Ga O O O Ga Ga Gd O O Gd Gd O", "tags": "01010001011101111101010101100000111011110001101110110101101000011001101012222211222222211221121212121111111222211221222111212212121221111122111111111111111111111111", "positions_angstrom": [[0.085, 1.847, 6.371], [0.991, 8.086, 9.375], [5.733, 1.923, 9.033], [1.336, 2.92, 11.487], [9.48, 2.924, 5.74], [9.494, 8.159, 6.311], [8.336, 3.964, 6.366], [0.369, 9.533, 12.047], [6.788, 7.422, 6.081], [2.943, 3.094, 11.374], [6.877, 1.51, 10.099], [2.991, 0.325, 12.636], [6.843, 3.628, 5.792], [2.896, 7.065, 11.68], [4.198, 8.022, 11.52], [3.348, 4.497, 12.131], [5.254, 7.498, 12.623], [9.52, 10.28, 11.485], [8.656, 5.58, 6.262], [6.863, 4.72, 12.679], [0.212, 9.227, 6.662], [0.164, 4.03, 11.3], [4.4, 2.756, 8.638], [8.837, 6.451, 13.298], [8.275, 7.118, 6.743], [8.699, 7.076, 9.844], [1.137, 8.871, 10.769], [4.267, 8.167, 5.299], [3.259, 9.254, 6.05], [3.869, 7.798, 8.418], [1.657, 8.867, 5.938], [5.261, 3.991, 6.053], [0.383, 6.123, 15.93], [9.364, 4.03, 12.284], [0.117, 8.539, 13.283], [4.216, 2.88, 5.428], [3.842, 9.564, 12.073], [8.124, 10.346, 14.389], [8.355, 5.358, 12.273], [3.554, 3.272, 9.896], [1.594, 2.156, 5.822], [10.28, 0.24, 6.175], [2.362, 7.375, 8.846], [4.587, 8.023, 9.908], [1.411, 0.2, 12.482], [8.092, 7.309, 8.363], [8.383, 1.667, 9.546], [3.544, 1.717, 11.984], [6.784, 2.382, 11.459], [3.715, 9.208, 7.62], [6.784, 3.077, 12.895], [8.144, 8.246, 10.806], [5.203, 6.975, 5.978], [3.291, 3.796, 14.843], [8.313, 3.641, 7.947], [7.401, 9.916, 12.918], [8.001, 9.719, 11.404], [0.012, 2.103, 7.972], [10.3, 7.008, 9.594], [4.516, 6.73, 7.418], [3.172, 1.799, 6.099], [5.078, 5.465, 5.353], [3.427, 1.845, 7.71], [0.914, 5.43, 11.666], [10.081, 3.771, 9.832], [3.462, 0.288, 5.542], [4.916, 3.97, 7.665], [3.239, 0.532, 14.259], [6.872, 10.446, 10.485], [9.313, 2.744, 8.841], [2.29, 5.789, 12.45], [0.502, 9.185, 8.28], [3.494, 0.418, 18.056], [4.441, 4.209, 21.888], [1.964, 2.453, 23.645], [4.773, 5.958, 23.699], [10.023, 2.451, 23.7], [1.964, 5.956, 23.646], [6.134, 4.353, 15.859], [7.357, 7.811, 19.515], [3.33, 9.455, 22.172], [7.213, 9.457, 23.644], [5.918, 7.704, 23.274], [0.667, 4.201, 23.275], [4.441, 0.706, 21.889], [1.913, 7.706, 21.687], [0.666, 7.702, 23.274], [8.117, 8.845, 15.02], [5.386, 2.872, 13.65], [0.669, 0.702, 23.275], [8.581, 9.454, 22.172], [0.174, 8.891, 16.254], [0.235, 4.04, 17.556], [9.693, 0.703, 21.887], [4.302, 2.603, 18.176], [7.163, 7.702, 21.687], [4.445, 9.306, 16.126], [1.964, 9.454, 23.645], [8.894, 0.373, 18.098], [7.215, 5.957, 23.647], [5.276, 4.105, 19.064], [3.254, 2.331, 19.929], [7.14, 4.128, 19.542], [6.003, 7.258, 18.047], [8.326, 2.48, 19.966], [1.9, 7.652, 19.562], [10.087, 2.095, 17.966], [3.33, 5.958, 22.173], [5.916, 0.704, 23.275], [4.772, 9.454, 23.699], [7.211, 2.454, 23.644], [1.649, 4.492, 15.785], [9.696, 7.518, 14.823], [10.024, 5.952, 23.697], [1.913, 4.205, 21.689], [1.052, 0.949, 17.367], [8.58, 2.452, 22.173], [8.581, 5.953, 22.172], [4.77, 2.458, 23.701], [8.418, 9.452, 20.144], [8.818, 2.461, 16.37], [5.584, 6.824, 15.287], [9.691, 4.2, 21.889], [6.486, 1.973, 18.144], [3.33, 2.457, 22.172], [7.163, 0.704, 21.688], [4.801, 1.934, 16.285], [5.916, 4.206, 23.276], [6.803, 2.447, 16.079], [7.161, 4.206, 21.689], [8.014, 5.946, 20.074], [1.913, 0.707, 21.688], [9.692, 7.704, 21.885], [4.518, 8.974, 18.057], [7.932, 4.724, 17.83], [3.016, 6.046, 20.062], [7.425, 0.622, 19.488], [6.083, 9.624, 19.2], [4.442, 7.706, 21.886], [10.023, 9.452, 23.699], [1.992, 0.599, 19.487], [0.724, 9.437, 19.211], [9.626, 5.848, 17.577], [3.207, 9.353, 20.06], [6.874, 0.548, 15.153], [8.379, 6.458, 16.038], [8.903, 7.767, 18.237], [0.649, 2.212, 19.645], [4.853, 5.22, 14.077], [7.864, 2.734, 14.03], [6.652, 6.032, 16.607], [0.631, 3.224, 14.747], [9.585, 2.372, 14.658], [0.536, 6.248, 19.034], [2.729, 8.107, 17.761], [2.356, 5.948, 14.044], [4.001, 2.162, 14.696], [9.902, 9.297, 17.91], [5.768, 8.738, 14.472], [9.534, 0.586, 14.288], [2.838, 3.824, 17.481], [2.168, 9.884, 16.251], [1.735, 4.292, 19.426], [8.254, 5.766, 10.693]]}, "structure_after_r2SCAN": {"cell_angstrom": [10.5, 10.5, 29.0], "elements": "Si Si O O O O Si Si O Si Si Si O O Si O O O O O Si Si Si O Si Si O O Si Si O Si O O O O O Si Si O O O O O O O O O O O Si O Si O O O Si O O O Si O O O O O O O O Si Si O O O O O O O O Hf Hf O Hf Hf O O Hf O O Hf Hf O O O Hf O O O O O O O Hf O O Hf Hf Hf Hf O O Hf Hf O O O Hf Hf O O O O O O Hf O O Hf Hf O O O O Hf O O Hf O O O Hf O Hf O O O O O Gd O Ga O Ga O O O Ga Ga Gd O O Gd Gd O", "tags": "01010001011101111101010101100000111011110001101110110101101000011001101012222211222222211221121212121111111222211221222111212212121221111122111111111111111111111111", "positions_angstrom": [[0.085, 1.847, 6.371], [0.988, 8.069, 9.363], [5.733, 1.923, 9.033], [1.338, 2.858, 11.455], [9.48, 2.924, 5.74], [9.494, 8.159, 6.311], [8.336, 3.964, 6.366], [0.39, 9.482, 12.042], [6.788, 7.422, 6.081], [2.944, 3.033, 11.356], [6.899, 1.457, 10.055], [3.034, 0.245, 12.592], [6.843, 3.628, 5.792], [2.909, 7.005, 11.667], [4.22, 7.947, 11.491], [3.34, 4.433, 12.109], [5.282, 7.401, 12.572], [9.557, 10.245, 11.452], [8.656, 5.58, 6.262], [6.892, 4.632, 12.637], [0.212, 9.227, 6.662], [0.18, 3.981, 11.292], [4.4, 2.756, 8.638], [8.855, 6.386, 13.251], [8.275, 7.118, 6.743], [8.711, 7.03, 9.832], [1.155, 8.835, 10.758], [4.267, 8.167, 5.299], [3.259, 9.254, 6.05], [3.869, 7.798, 8.418], [1.657, 8.867, 5.938], [5.261, 3.991, 6.053], [0.427, 5.966, 15.888], [9.378, 3.967, 12.267], [0.138, 8.445, 13.241], [4.216, 2.88, 5.428], [3.868, 9.491, 12.003], [8.206, 10.242, 14.36], [8.367, 5.293, 12.235], [3.552, 3.266, 9.885], [1.594, 2.156, 5.822], [10.28, 0.24, 6.175], [2.362, 7.375, 8.846], [4.612, 7.972, 9.886], [1.45, 0.125, 12.497], [8.092, 7.309, 8.363], [8.392, 1.617, 9.472], [3.545, 1.638, 11.915], [6.875, 2.316, 11.416], [3.715, 9.208, 7.62], [6.832, 2.987, 12.857], [8.182, 8.193, 10.81], [5.203, 6.975, 5.978], [3.322, 3.666, 14.765], [8.313, 3.641, 7.947], [7.454, 9.863, 12.889], [8.038, 9.678, 11.373], [0.012, 2.103, 7.972], [10.31, 6.972, 9.562], [4.516, 6.73, 7.418], [3.172, 1.799, 6.099], [5.078, 5.465, 5.353], [3.427, 1.845, 7.71], [0.922, 5.381, 11.655], [10.081, 3.762, 9.826], [3.462, 0.288, 5.542], [4.916, 3.97, 7.665], [3.358, 0.406, 14.201], [6.906, 10.391, 10.442], [9.313, 2.744, 8.841], [2.302, 5.731, 12.434], [0.502, 9.185, 8.28], [3.582, 0.235, 17.974], [4.577, 3.994, 21.756], [2.101, 2.238, 23.514], [4.91, 5.743, 23.568], [10.159, 2.236, 23.568], [2.101, 5.741, 23.515], [6.191, 4.199, 15.755], [7.467, 7.607, 19.422], [3.467, 9.24, 22.041], [7.35, 9.242, 23.512], [6.055, 7.489, 23.142], [0.803, 3.986, 23.144], [4.577, 0.491, 21.757], [2.049, 7.491, 21.555], [0.802, 7.487, 23.142], [8.198, 8.731, 14.967], [5.404, 2.762, 13.53], [0.805, 0.487, 23.144], [8.718, 9.239, 22.041], [0.239, 8.719, 16.174], [0.297, 3.856, 17.48], [9.829, 0.488, 21.756], [4.386, 2.436, 18.097], [7.3, 7.487, 21.555], [4.562, 9.162, 16.108], [2.101, 9.239, 23.514], [8.987, 0.192, 18.003], [7.351, 5.742, 23.515], [5.366, 3.928, 18.961], [3.37, 2.121, 19.839], [7.229, 3.904, 19.428], [6.087, 7.066, 18.002], [8.469, 2.278, 19.837], [2.009, 7.447, 19.444], [10.174, 1.906, 17.905], [3.466, 5.743, 22.041], [6.052, 0.49, 23.143], [4.909, 9.24, 23.568], [7.347, 2.239, 23.513], [1.697, 4.353, 15.72], [9.756, 7.394, 14.79], [10.16, 5.737, 23.566], [2.05, 3.99, 21.558], [1.134, 0.787, 17.279], [8.716, 2.237, 22.042], [8.717, 5.738, 22.041], [4.907, 2.243, 23.569], [8.538, 9.248, 20.025], [8.918, 2.297, 16.32], [5.665, 6.702, 15.249], [9.827, 3.986, 21.757], [6.578, 1.815, 18.117], [3.467, 2.242, 22.041], [7.299, 0.489, 21.557], [4.914, 1.812, 16.226], [6.052, 3.991, 23.144], [6.913, 2.334, 16.078], [7.297, 3.991, 21.558], [8.159, 5.723, 19.929], [2.05, 0.492, 21.556], [9.828, 7.489, 21.754], [4.613, 8.784, 18.022], [7.977, 4.501, 17.701], [3.141, 5.865, 19.943], [7.537, 0.414, 19.396], [6.215, 9.434, 19.097], [4.578, 7.492, 21.754], [10.159, 9.237, 23.568], [2.096, 0.419, 19.393], [0.861, 9.25, 19.102], [9.682, 5.655, 17.502], [3.346, 9.135, 19.934], [6.986, 0.46, 15.151], [8.457, 6.308, 15.973], [8.994, 7.573, 18.149], [0.759, 1.99, 19.562], [4.902, 5.121, 13.999], [7.898, 2.643, 14.001], [6.723, 5.859, 16.544], [0.661, 3.164, 14.637], [9.632, 2.27, 14.586], [0.636, 6.086, 18.915], [2.846, 7.889, 17.657], [2.37, 5.859, 14.032], [4.093, 2.054, 14.65], [9.99, 9.113, 17.841], [5.842, 8.636, 14.425], [9.613, 0.479, 14.219], [2.918, 3.624, 17.39], [2.279, 9.707, 16.181], [1.813, 4.114, 19.324], [8.256, 5.709, 10.656]]}, "run_times": ["melt and quench of 2 cells with the learned potential PET-MAD, 64 runs (164 atoms): 2,057 to 6,006 s each on 4 vCPUs (AMD EPYC, Intel Xeon).", "r²SCAN relaxation in VASP, 128 runs (164 atoms): 803 to 10,857 s each on 16 vCPUs (AMD EPYC, Intel Xeon).", "HSE06 single point in VASP, 4 runs (164 atoms): 1,574 to 2,315 s each on 16 vCPUs (AMD EPYC, Intel Xeon)."]}